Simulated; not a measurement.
{"series": "Responses to fields and strains: Hf0.5Zr0.5O2 with 4 X on cation sites and 2 W on cation sites, in a cell of 32 formula units, stress-free", "what_changes": "the element X", "about": "These values are gathered from the members' own records, and the series may have further members that aren't given here. A pair of members is compared in the methods that have both. The methods disagree on it if two put it in opposite orders, each by more than any stated margin, and it's otherwise too close to tell if one is within that margin. Signs are counted likewise. A percentage is null where the mean size is within the margin. Agreement between methods doesn't show that they're right.", "quantities": [{"quantity": "the polar phase's mean static permittivity", "methods_and_checks": ["DFT, for one domain at 0 K, from structures that the learned potential PET-MAD proposed. Each functional has its own relaxations. Against measurements, the static permittivity of stress-free cells in r²SCAN+rVV10 had errors of −31 to +145% (8 values) in HfO2 and its alloys and −11 to +27% (6 values) in ZrO2 and its alloys."], "members": [{"member": "Al", "r²SCAN+rVV10": 26.9, "PBEsol": 27.8, "LDA": 24.8}, {"member": "Sc", "r²SCAN+rVV10": 24.2, "r²SCAN": 25.1, "PBEsol": 25.6, "LDA": 24.0, "HSE06": 24.4}, {"member": "Y", "r²SCAN+rVV10": 24.4, "r²SCAN": 25.4, "PBEsol": 25.8, "LDA": 24.2, "HSE06": 24.6}, {"member": "La", "r²SCAN+rVV10": 28.1, "r²SCAN": 30.3, "PBEsol": 29.5, "LDA": 29.3, "HSE06": 29.2}], "agreement": {"margin": 0.3, "all methods": {"on_each_member's_sign": {"agree": 4, "disagree": 0}, "on_each_pair's_order": {"agree": 5, "disagree": 0, "too_close_to_tell": 1}}, "PBEsol against r²SCAN+rVV10": {"on_each_member's_sign": {"agree": 4, "disagree": 0}, "on_each_pair's_order": {"agree": 5, "disagree": 0, "too_close_to_tell": 1}, "mean_difference": 1.28, "mean_absolute_difference_as_percent_of_the_mean_size": 4.9, "mean_absolute_difference_in_changes_between_members_as_percent_of_their_mean_size": 10.6}, "LDA against r²SCAN+rVV10": {"on_each_member's_sign": {"agree": 4, "disagree": 0}, "on_each_pair's_order": {"agree": 5, "disagree": 0, "too_close_to_tell": 1}, "mean_difference": -0.325, "mean_absolute_difference_as_percent_of_the_mean_size": 3.6, "mean_absolute_difference_in_changes_between_members_as_percent_of_their_mean_size": 69.7}, "r²SCAN against r²SCAN+rVV10": {"on_each_member's_sign": {"agree": 3, "disagree": 0}, "on_each_pair's_order": {"agree": 2, "disagree": 0, "too_close_to_tell": 1}, "mean_difference": 1.37, "mean_absolute_difference_as_percent_of_the_mean_size": 5.3, "mean_absolute_difference_in_changes_between_members_as_percent_of_their_mean_size": 33.3}, "HSE06 against r²SCAN+rVV10": {"on_each_member's_sign": {"agree": 3, "disagree": 0}, "on_each_pair's_order": {"agree": 2, "disagree": 0, "too_close_to_tell": 1}, "mean_difference": 0.5, "mean_absolute_difference_as_percent_of_the_mean_size": 2.0, "mean_absolute_difference_in_changes_between_members_as_percent_of_their_mean_size": 23.1}}}, {"quantity": "the polar phase's e33, in C/m²", "methods_and_checks": ["DFT, for one domain at 0 K, from structures that the learned potential PET-MAD proposed. Each functional has its own relaxations. Signs are for an axis along the polarisation, as counted from the fluorite structure. This quantity wasn't checked against measurements in HfO2 or ZrO2."], "members": [{"member": "Al", "r²SCAN+rVV10": -2.22, "PBEsol": -2.08, "LDA": -2.1}, {"member": "Sc", "r²SCAN+rVV10": -1.74, "r²SCAN": -1.71, "PBEsol": -1.65, "LDA": -1.77, "HSE06": -1.71}, {"member": "Y", "r²SCAN+rVV10": -1.77, "r²SCAN": -1.68, "PBEsol": -1.65, "LDA": -1.82, "HSE06": -1.61}, {"member": "La", "r²SCAN+rVV10": -1.96, "r²SCAN": -1.93, "PBEsol": -1.75, "LDA": -1.84, "HSE06": -1.83}], "agreement": {"margin": 0.015, "all methods": {"on_each_member's_sign": {"agree": 4, "disagree": 0}, "on_each_pair's_order": {"agree": 5, "disagree": 1}}, "PBEsol against r²SCAN+rVV10": {"on_each_member's_sign": {"agree": 4, "disagree": 0}, "on_each_pair's_order": {"agree": 5, "disagree": 0, "too_close_to_tell": 1}, "mean_difference": 0.14, "mean_absolute_difference_as_percent_of_the_mean_size": 7.3, "mean_absolute_difference_in_changes_between_members_as_percent_of_their_mean_size": 23.3}, "LDA against r²SCAN+rVV10": {"on_each_member's_sign": {"agree": 4, "disagree": 0}, "on_each_pair's_order": {"agree": 6, "disagree": 0}, "mean_difference": 0.04, "mean_absolute_difference_as_percent_of_the_mean_size": 4.2, "mean_absolute_difference_in_changes_between_members_as_percent_of_their_mean_size": 40.5}, "r²SCAN against r²SCAN+rVV10": {"on_each_member's_sign": {"agree": 3, "disagree": 0}, "on_each_pair's_order": {"agree": 2, "disagree": 1}, "mean_difference": 0.05, "mean_absolute_difference_as_percent_of_the_mean_size": 2.7, "mean_absolute_difference_in_changes_between_members_as_percent_of_their_mean_size": 27.3}, "HSE06 against r²SCAN+rVV10": {"on_each_member's_sign": {"agree": 3, "disagree": 0}, "on_each_pair's_order": {"agree": 2, "disagree": 1}, "mean_difference": 0.107, "mean_absolute_difference_as_percent_of_the_mean_size": 5.9, "mean_absolute_difference_in_changes_between_members_as_percent_of_their_mean_size": 59.1}}}, {"quantity": "the polar phase's d33 with its plane clamped, in pm/V", "methods_and_checks": ["DFT, for one domain at 0 K, from structures that the learned potential PET-MAD proposed. Each functional has its own relaxations. Signs are for an axis along the polarisation, as counted from the fluorite structure. This quantity wasn't checked against measurements in HfO2 or ZrO2."], "members": [{"member": "Al", "note": "Its own record lists a doubt. The polar phase's softest strain has a modulus of 36 GPa in r²SCAN+rVV10, 33 GPa in PBEsol and 58 GPa in LDA, so the constants d that involve it are uncertain.", "r²SCAN+rVV10": -7.0, "PBEsol": -7.02, "LDA": -6.2}, {"member": "Sc", "r²SCAN+rVV10": -4.71, "r²SCAN": -4.64, "PBEsol": -4.63, "LDA": -4.77, "HSE06": -4.57}, {"member": "Y", "r²SCAN+rVV10": -5.07, "r²SCAN": -4.85, "PBEsol": -4.88, "LDA": -5.17, "HSE06": -4.52}, {"member": "La", "r²SCAN+rVV10": -6.28, "r²SCAN": -6.82, "PBEsol": -5.65, "LDA": -5.74, "HSE06": -5.86}], "agreement": {"margin": 0.05, "all methods": {"on_each_member's_sign": {"agree": 4, "disagree": 0}, "on_each_pair's_order": {"agree": 5, "disagree": 0, "too_close_to_tell": 1}}, "PBEsol against r²SCAN+rVV10": {"on_each_member's_sign": {"agree": 4, "disagree": 0}, "on_each_pair's_order": {"agree": 6, "disagree": 0}, "mean_difference": 0.22, "mean_absolute_difference_as_percent_of_the_mean_size": 4.0, "mean_absolute_difference_in_changes_between_members_as_percent_of_their_mean_size": 25.5}, "LDA against r²SCAN+rVV10": {"on_each_member's_sign": {"agree": 4, "disagree": 0}, "on_each_pair's_order": {"agree": 6, "disagree": 0}, "mean_difference": 0.295, "mean_absolute_difference_as_percent_of_the_mean_size": 6.5, "mean_absolute_difference_in_changes_between_members_as_percent_of_their_mean_size": 40.8}, "r²SCAN against r²SCAN+rVV10": {"on_each_member's_sign": {"agree": 3, "disagree": 0}, "on_each_pair's_order": {"agree": 3, "disagree": 0}, "mean_difference": -0.0833, "mean_absolute_difference_as_percent_of_the_mean_size": 5.2, "mean_absolute_difference_in_changes_between_members_as_percent_of_their_mean_size": 48.4}, "HSE06 against r²SCAN+rVV10": {"on_each_member's_sign": {"agree": 3, "disagree": 0}, "on_each_pair's_order": {"agree": 2, "disagree": 0, "too_close_to_tell": 1}, "mean_difference": 0.37, "mean_absolute_difference_as_percent_of_the_mean_size": 6.9, "mean_absolute_difference_in_changes_between_members_as_percent_of_their_mean_size": 26.1}}}, {"quantity": "the tetragonal phase's mean static permittivity", "methods_and_checks": ["DFT, for one domain at 0 K, from structures that the learned potential PET-MAD proposed. Each functional has its own relaxations. Against measurements, the static permittivity of stress-free cells in r²SCAN+rVV10 had errors of −31 to +145% (8 values) in HfO2 and its alloys and −11 to +27% (6 values) in ZrO2 and its alloys."], "members": [{"member": "Al", "note": "In every method the tetragonal cell has distorted with the cell's own period, and only 38 to 69% of the Hf and Zr that could have eight bonds keep them. That can halve its permittivity.", "r²SCAN+rVV10": 30.0, "r²SCAN": 32.1, "PBEsol": 31.9, "LDA": 29.6, "HSE06": 33.0}, {"member": "Sc", "note": "In every method the tetragonal cell has distorted with the cell's own period, and only 58 to 65% of the Hf and Zr that could have eight bonds keep them. That can halve its permittivity.", "r²SCAN+rVV10": 46.4, "PBEsol": 43.9, "LDA": 39.5}, {"member": "Y", "note": "In every method the tetragonal cell has distorted with the cell's own period, and only 31 to 50% of the Hf and Zr that could have eight bonds keep them. That can halve its permittivity. The tetragonal phase's atoms moved further after its cell was relaxed, which leaves a stress of 1.2 GPa in LDA.", "r²SCAN+rVV10": 37.8, "r²SCAN": 38.3, "PBEsol": 40.9, "LDA": 31.7, "HSE06": 37.8}, {"member": "La", "note": "In every method the tetragonal cell has distorted with the cell's own period, and only 27 to 35% of the Hf and Zr that could have eight bonds keep them. That can halve its permittivity.", "r²SCAN+rVV10": 33.0, "r²SCAN": 32.1, "PBEsol": 36.0, "LDA": 38.3}], "agreement": {"margin": 0.4, "all methods": {"on_each_member's_sign": {"agree": 4, "disagree": 0}, "on_each_pair's_order": {"agree": 4, "disagree": 1, "too_close_to_tell": 1}}, "PBEsol against r²SCAN+rVV10": {"on_each_member's_sign": {"agree": 4, "disagree": 0}, "on_each_pair's_order": {"agree": 6, "disagree": 0}, "mean_difference": 1.38, "mean_absolute_difference_as_percent_of_the_mean_size": 7.1, "mean_absolute_difference_in_changes_between_members_as_percent_of_their_mean_size": 33.1}, "LDA against r²SCAN+rVV10": {"on_each_member's_sign": {"agree": 4, "disagree": 0}, "on_each_pair's_order": {"agree": 5, "disagree": 1}, "mean_difference": -2.02, "mean_absolute_difference_as_percent_of_the_mean_size": 12.7, "mean_absolute_difference_in_changes_between_members_as_percent_of_their_mean_size": 78.3}, "r²SCAN against r²SCAN+rVV10": {"on_each_member's_sign": {"agree": 3, "disagree": 0}, "on_each_pair's_order": {"agree": 2, "disagree": 0, "too_close_to_tell": 1}, "mean_difference": 0.567, "mean_absolute_difference_as_percent_of_the_mean_size": 3.5, "mean_absolute_difference_in_changes_between_members_as_percent_of_their_mean_size": 38.5}, "HSE06 against r²SCAN+rVV10": {"on_each_member's_sign": {"agree": 2, "disagree": 0}, "on_each_pair's_order": {"agree": 1, "disagree": 0}, "mean_difference": 1.5, "mean_absolute_difference_as_percent_of_the_mean_size": 4.4, "mean_absolute_difference_in_changes_between_members_as_percent_of_their_mean_size": 38.5}}}, {"quantity": "the monoclinic phase's mean static permittivity", "methods_and_checks": ["DFT, for one domain at 0 K, from structures that the learned potential PET-MAD proposed. Each functional has its own relaxations. Against measurements, the static permittivity of stress-free cells in r²SCAN+rVV10 had errors of −31 to +145% (8 values) in HfO2 and its alloys and −11 to +27% (6 values) in ZrO2 and its alloys."], "members": [{"member": "Al", "r²SCAN+rVV10": 20.4, "r²SCAN": 20.7, "PBEsol": 20.6, "LDA": 19.7, "HSE06": 20.4}, {"member": "Sc", "r²SCAN+rVV10": 19.5, "r²SCAN": 19.9, "PBEsol": 20.5, "LDA": 19.4, "HSE06": 19.2}, {"member": "Y", "r²SCAN+rVV10": 19.6, "r²SCAN": 20.2, "PBEsol": 20.6, "LDA": 19.4, "HSE06": 19.5}, {"member": "La", "note": "In every method the monoclinic cell lies 34 to 41% of the way from the pure phase to the tetragonal phase, so its permittivity can be far from an undistorted one's. The monoclinic phase's ions don't respond linearly to fields of ±1 MV/cm in r²SCAN+rVV10, so its linear values may hold only for much smaller ones.", "r²SCAN+rVV10": 32.9, "r²SCAN": 29.7, "PBEsol": 27.7, "LDA": 25.5, "HSE06": 26.1}], "agreement": {"margin": 0.3, "all methods": {"on_each_member's_sign": {"agree": 4, "disagree": 0}, "on_each_pair's_order": {"agree": 3, "disagree": 0, "too_close_to_tell": 3}}, "r²SCAN against r²SCAN+rVV10": {"on_each_member's_sign": {"agree": 4, "disagree": 0}, "on_each_pair's_order": {"agree": 5, "disagree": 0, "too_close_to_tell": 1}, "mean_difference": -0.475, "mean_absolute_difference_as_percent_of_the_mean_size": 4.9, "mean_absolute_difference_in_changes_between_members_as_percent_of_their_mean_size": 28.0}, "PBEsol against r²SCAN+rVV10": {"on_each_member's_sign": {"agree": 4, "disagree": 0}, "on_each_pair's_order": {"agree": 3, "disagree": 0, "too_close_to_tell": 3}, "mean_difference": -0.75, "mean_absolute_difference_as_percent_of_the_mean_size": 8.0, "mean_absolute_difference_in_changes_between_members_as_percent_of_their_mean_size": 47.3}, "LDA against r²SCAN+rVV10": {"on_each_member's_sign": {"agree": 4, "disagree": 0}, "on_each_pair's_order": {"agree": 3, "disagree": 0, "too_close_to_tell": 3}, "mean_difference": -2.1, "mean_absolute_difference_as_percent_of_the_mean_size": 9.1, "mean_absolute_difference_in_changes_between_members_as_percent_of_their_mean_size": 54.6}, "HSE06 against r²SCAN+rVV10": {"on_each_member's_sign": {"agree": 4, "disagree": 0}, "on_each_pair's_order": {"agree": 5, "disagree": 0, "too_close_to_tell": 1}, "mean_difference": -1.8, "mean_absolute_difference_as_percent_of_the_mean_size": 7.8, "mean_absolute_difference_in_changes_between_members_as_percent_of_their_mean_size": 50.2}}}]}